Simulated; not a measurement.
{"formula": "LaCu6", "space_group": "Pnma", "property": "plasma frequency and Fermi velocity", "method": {"name": "r²SCAN", "program": "The DFT code and BoltzTraP2 26.3.1", "known_error": "In our tests on 28 metals, its plasma frequencies missed the measured ones by 13% in the median and were mostly too high, most of all in the magnets Fe and FeSn, at 1.7 and 2.6 times the measured."}, "notes": ["BoltzTraP2 interpolated the bands from 1547 irreducible k-points. The sums over the Fermi surface are at 300 K, without spin–orbit coupling. The plasma frequency is Drude's, unscreened. All electrons are taken to have one mean free path λ, which isn't calculated. Correlations that make electrons heavier are left out.", "The remaining notes are on the crystal's structure and ground state.", "A measured crystal that otherwise matches it is reported with a distortion to a lower symmetry, which the calculated one lacks."], "values": {"plasma_frequency_eV": 3.3, "rms_fermi_velocity_1e5_m_per_s": 3.73, "resistivity_times_mean_free_path_1e-16_ohm_m2": 18.6, "lowest_plasma_frequency_eV": 3.06, "highest_plasma_frequency_eV": 3.66, "resistivity_times_mean_free_path_along_best_axis_1e-16_ohm_m2": 15.5, "resistivity_times_mean_free_path_along_worst_axis_1e-16_ohm_m2": 21.2}, "structure": {"cell": {"a": 8.071, "b": 5.095, "c": 10.137}, "sites": [["La", "4c", 0.2382, 0.25, 0.0635], ["Cu", "4c", 0.0992, 0.25, 0.5155], ["Cu", "4c", 0.1801, 0.25, 0.7547], ["Cu", "4c", 0.3503, 0.25, 0.3591], ["Cu", "4c", 0.4347, 0.25, 0.6012], ["Cu", "8d", 0.0653, 0.0038, 0.3099]], "relaxed_in": "r²SCAN", "starting_structure": "a calculated one from the Materials Project"}, "ground_state": {"method": "r²SCAN", "program": "dft", "energy_above_hull_meV_per_atom": 12, "magnetic_order": "none"}, "notes_on_the_results": {"notes": ["The plasma frequency is 3.66 eV along c, 3.15 along a and 3.06 along b, with a root mean square of 3.30. On their own k-mesh, these sums have 0.45 states per eV and atom at the Fermi level.", "The resistivity times λ is 15.5 × 10⁻¹⁶ Ω m² along c, 20.1 along b and 21.2 along a, with a harmonic mean of 18.6."]}, "run_times": {"this_property": ["r²SCAN single point with band energies, 14 runs (28 atoms, 108 k-points): from 28 s (bands at 45 k-points) to 2.1 min (bands at 320 k-points) on 16 vCPUs (AMD EPYC), summing to 20 min.", "BoltzTraP2, band interpolation and Boltzmann transport, 5 runs (28 atoms, 11 bands): from 3 s (45 irreducible k-points) to 13 s (1,547 irreducible k-points) on 4 vCPUs (Intel Xeon), summing to 26 s.", "Together these used 5.5 vCPU-hours."]}}